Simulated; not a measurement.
{"formula": "Rh2(SO4)3", "space_group": "R-3", "property": "relaxed structure and formation energy", "method": {"name": "r²SCAN", "program": "dft", "known_error": "On oxides and halides in our tests, it missed measured formation enthalpies by 0.07 eV per atom and volumes by 1% on average. Its competing phases and elements may have used any of our builds. Put on one zero, their energies agreed within 0.13 meV per atom in nine of ten, but about one magnetic run in fifty ended in another state."}, "notes": ["A learned potential took the relaxation's first steps, and DFT finished it. No distortion of lower symmetry was looked for, except any that an order of spins or orbitals brings, so the crystal may be unstable against one.", "The hull is built from a list of measured and predicted phases of these elements, in the same method. Most of those were relaxed by a learned potential and then loosely by DFT, which in a few left the potential's cell as it was.", "In our tests the cohesive energies of 22 transition metals missed by 0.4 eV per atom on average, and a compound carries its elements' errors in proportion.", "A label such as Rh1 counts that element's sites, in the structure's order.", "The formation energy is relative to fcc Rh, orthorhombic S₈ and O₂ molecules.", "Our list of phases has no other structure of this formula, so none was compared.", "In our tests on compounds of Rh, Ir, Pd, Pt or Au with oxygen or a halogen, the gap in r²SCAN was typically 30 to 50% narrower than HSE06's, which may itself be too wide."], "structure": {"cell": {"a": 8.128, "c": 22.187}, "sites": [["Rh", "6c", 0, 0, 0.1432], ["Rh", "6c", 0, 0, 0.346], ["S", "18f", 0.0021, 0.2933, 0.7495], ["O", "18f", 0.0021, 0.7873, 0.1909], ["O", "18f", 0.0529, 0.2163, 0.0869], ["O", "18f", 0.0976, 0.2357, 0.3999], ["O", "18f", 0.0963, 0.5279, 0.3701]], "relaxed_in": "r²SCAN", "before_relaxation": {"source": "a calculated one from the Materials Cloud three-dimensional crystals database, as copied in the data set Massive Atomic Diversity", "space_group": "R-3", "cell": {"a": 8.13, "c": 22.115}, "sites": [["Rh", "6c", 0, 0, 0.1432], ["Rh", "6c", 0, 0, 0.3465], ["S", "18f", 0.0019, 0.2923, 0.7496], ["O", "18f", 0.0023, 0.7883, 0.1901], ["O", "18f", 0.0515, 0.2146, 0.0871], ["O", "18f", 0.0974, 0.2338, 0.4004], ["O", "18f", 0.0974, 0.5289, 0.3694]]}}, "values": {"formation_energy_eV_per_atom": -1.198, "energy_above_hull_meV_per_atom": 0, "cohesive_energy_eV_per_atom": 4.36, "band_gap_eV": 1.98, "gap_is_direct": false, "least_direct_gap_eV": 2.02, "density_g_per_cm3": 3.88, "volume_Å3_per_atom": 12.44, "magnetic_order": "none", "dimensions_of_bonding": 3, "is_polar": false, "nearest_neighbours_Å": {"S–O": 1.47, "Rh–O": 2.0}, "neighbours": {"Rh1 and Rh2": "6 O at 2.00 to 2.05 Å [RhO₆ octahedron, angles 82 to 98°]", "S": "4 O (2 at 1.47, 1 at 1.48 and 1 at 1.49 Å)", "O1, O2, O3 and O4": "1 S at 1.47 to 1.49 Å and 1 Rh at 2.00 to 2.05 Å (S–O–Rh 129 to 147°)"}, "lowest_mixture_of_other_formulas": [{"formula": "Rh(SO4)2", "space_group": "C2/m", "share_of_atoms": 0.647, "formation_energy_eV_per_atom": -1.1, "structure_is_from": "Alexandria"}, {"formula": "RhSO4", "space_group": "Pnma", "share_of_atoms": 0.353, "formation_energy_eV_per_atom": -1.054, "structure_is_by_analogy": true}], "energy_above_that_mixture_meV_per_atom": -114}, "measured": ["Measured: density 3.94 g/cm³."], "notes_on_the_results": {"notes": ["Through its 6 O, each Rh shares corners with 6 S. Through its 4 O, S shares corners with 4 Rh.", "The relaxed crystal is itself among the listed phases, one from OQMD.", "No moments survive from a start with parallel spins.", "The band gap is indirect, from a point near k = (0.53, −0.05, 0.07) to Γ. The least direct gap lies at a point near k = (0, 0.37, 0.57). Here k is in the reciprocal axes of the conventional cell."]}, "run_times": {"relaxation_and_ground_state": ["The learned potential PET-MAD, first guess at the structure, which DFT may not use (34 atoms): 15 s on 4 vCPUs (Intel Xeon).", "r²SCAN single point, 2 runs (34 atoms): 7 s (25 k-points, spin-polarised) and 10 s (98 k-points) on 16 vCPUs (AMD EPYC).", "r²SCAN relaxation (34 atoms, 25 k-points, 5 steps): 8 s on 16 vCPUs (AMD EPYC).", "r²SCAN single point with band energies, 3 runs (34 atoms, 25 k-points): from 10 s (bands at 30 k-points) to 19 s (bands at 44 k-points) on 16 vCPUs, summing to 42 s.", "Together these used 19 vCPU-minutes."]}}